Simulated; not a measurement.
{"material": "amorphous HfSiO₄", "defect": "H in place of O", "method": "These results are calculated by density functional theory, in the hybrid HSE06 unless a key names another functional. The film is modelled by 6 periodic cells, with no surface, which were chosen from 8 for a low energy, a wide gap and few dangling bonds. First the learned potential PET-MAD-S 1.6 quenched them from the melt at about 70 K/ps, with springs to keep hot anions from pairing. r²SCAN then aged each by keeping whichever of over 100 local disturbances lowered it, and r²SCAN+rVV10 relaxed it to zero stress. Plain r²SCAN then relaxed its atoms once more. Each site is a random O atom of a cell. The film only relaxes about the defect, and isn't melted or annealed with it, so an impurity that was there during growth may be bonded otherwise. Our plane-wave PAW DFT code relaxed each charge at fixed volume and spin, first in r²SCAN (500 eV) from distorted starts and from the neighbouring charges' structures, and then in HSE06 (450 eV) from the best of those, at Γ. Spin–orbit coupling and zero-point motion are left out. Charged cells have Kumagai and Oba's correction, and vertical levels that of Gake et al., both in our own code, with the film's dielectric constants from perturbation theory in r²SCAN, at Γ in one to three of its cells.", "known_error": "In our tests, mostly on vacancies, H and main-group guests in oxides and nitrides, a site's thermodynamic level in HSE06 moved by 0.05 eV in VASP at the same structures (root mean square), by 0.2 in a cell four times as large, and by 0.2 with 60% more starts, which moved a mean of six sites by 0.1. Most hardly moved, and a few by 1 eV or more. Those starts moved HSE06's vertical levels by 0.4 eV, and formation energies in both HSE06 and r²SCAN by 0.2, apart from two sites in Si₃N₄. Where we compared them, HSE06's gaps of such cells lay from about 1.5 eV under measured ones (SiO₂ and AlN) to about 1 over (Nb₂O₅), so whether a level near an edge is in a real film's gap isn't settled.", "check_against_measurements": "In HSE06, eleven vertical levels in amorphous oxides were 0.9 eV from measured absorption, photoemission and detrapping energies (root mean square), which misses our bar of 0.6, though an absorption also has the attraction that these leave out. The error in a change was 1.2 eV, against 2.1 for predicting none. HSE06's thermodynamic levels in two silicate glasses failed against redox potentials in melts: under 80% of pairs were in order, and changes were worse than predicting none. A melt compensates each charge and these cells don't, and the errors follow the defect's charge, by about 1 eV for each unit.", "definitions": "A level is the Fermi level at which two relaxed charges are equal in energy, whatever barrier lies between them. A vertical level keeps the atoms of its first charge, and has no attraction between electron and hole. Each method's edges are its own highest filled and lowest empty levels of the same cell with nothing added. They can be tail states, and they and the film's own traps can lie on the miscoordinated atoms that a fast quench leaves. U is the level at which a charge gains an electron less that at which it loses one. It is given only at sites where every carrier is on or beside the defect, so its mean needn't be the difference of the mean levels. A carrier counts as spread if under about half of it lies in a sphere of 15 atoms' volume. So small a cell can't hold a shallow, hydrogen-like state. A state with no unpaired electron is spin-restricted. Each method has its own state of each charge, which is the lowest that it found, except that one with a spread carrier has to be 0.7 eV lower to count, and one with a carrier trapped elsewhere 0.5 eV. Charges that weren't tried can be lower, as the film itself can trap further carriers. A bond is any contact within 0.45 Å of the covalent radii's sum that no third atom bridges at over 80°. Formation energies have the Fermi level at the method's own valence edge, and exchange atoms with H₂ molecules and O₂ molecules. They leave out what the glass itself gained, where undoing the defect shows a gain. An atom's spin or share is that in its Voronoi cell.", "charges_tried": ["+1", "0", "−1"], "site": "5 of 6", "place_angstrom": [8.39, 8.41, 1.4], "bonds_of_the_O_that_was_there_in_r2scan": "Hf at 1.92, Hf at 1.97 Å", "the_host_cells_atoms_by_number_of_bonds_in_r2scan": {"Hf": {"5": 5, "6": 9, "7": 4}, "O": {"2": 40, "3": 29, "4": 3}, "Si": {"4": 18}}, "structure_before_relaxing_made_from_the_r2scan_host": {"lattice_angstrom": [[11.917, 0.089, -0.048], [0.1, 10.959, -0.023], [-0.044, -0.022, 11.707]], "positions_angstrom": {"Hf1": [8.77, 1.28, 11.3], "Hf2": [3.52, 7.93, 1.06], "Hf3": [5.63, 10.28, 0.23], "Hf4": [7.26, 10.35, 9.0], "Hf5": [11.68, 1.98, 4.82], "Hf6": [3.83, 9.63, 4.35], "Hf7": [6.43, 8.06, 6.2], "Hf8": [4.87, 8.41, 9.19], "Hf9": [7.52, 6.52, 8.94], "Hf10": [10.15, 3.34, 2.2], "Hf11": [7.11, 8.44, 2.9], "Hf12": [7.24, 3.29, 9.19], "Hf13": [11.33, 5.19, 5.19], "Hf14": [0.29, 3.2, 10.49], "Hf15": [1.76, 10.79, 9.39], "Hf16": [8.92, 8.49, 11.28], "Hf17": [0.06, 0.48, 0.44], "Hf18": [10.35, 4.05, 7.98], "O19": [3.36, 3.97, 8.41], "O20": [3.06, 6.53, 9.05], "O21": [10.43, 0.71, 10.25], "O22": [10.52, 1.32, 3.08], "O23": [12.01, 10.23, 8.63], "O24": [5.75, 6.94, 8.07], "O25": [9.33, 9.65, 9.22], "O26": [10.73, 4.71, 10.14], "O27": [1.11, 6.04, 4.98], "O28": [8.04, 8.33, 4.79], "O29": [8.25, 10.84, 2.82], "O30": [1.53, 7.56, 7.08], "O31": [10.36, 8.79, 5.96], "O32": [9.82, 6.41, 4.9], "O33": [5.85, 2.89, 10.71], "O34": [8.52, 4.91, 8.46], "O35": [10.9, 3.3, 6.06], "O36": [6.68, 6.6, 2.67], "O37": [0.69, 7.6, 9.62], "O38": [2.1, 0.93, 7.92], "O39": [6.04, 6.36, 5.38], "O40": [10.88, 8.17, 11.49], "O41": [10.05, 0.55, 7.5], "O42": [5.52, 9.01, 1.8], "O43": [1.62, 1.9, 5.44], "O44": [7.21, 8.32, 9.88], "O45": [6.12, 0.85, 1.35], "O46": [4.07, 4.96, 10.86], "O47": [11.17, 2.48, 0.46], "O48": [8.79, 6.39, 10.75], "O49": [5.72, 9.12, 4.58], "O50": [7.51, 0.25, 7.24], "O51": [1.34, 0.48, 1.91], "O52": [11.59, 3.72, 3.56], "O53": [8.7, 1.75, 5.4], "O54": [8.72, 2.66, 7.79], "O55": [5.89, 9.38, 7.68], "O56": [8.45, 2.06, 1.49], "O57": [3.17, 10.62, 5.87], "O58": [5.26, 4.59, 3.55], "O59": [1.71, 7.49, 0.34], "O60": [3.64, 10.64, 0.53], "O61": [10.53, 9.63, 3.43], "O62": [11.61, 11.06, 5.31], "O63": [3.98, 2.03, 6.62], "O64": [7.8, 10.4, 11.31], "O65": [11.17, 5.58, 7.12], "O66": [5.84, 3.29, 7.88], "O67": [8.3, 7.44, 7.07], "O68": [1.64, 4.57, 10.28], "O69": [4.63, 8.21, 11.17], "O70": [11.74, 2.81, 8.69], "O71": [3.7, 0.37, 3.22], "O72": [0.91, 9.76, 11.18], "O73": [3.19, 7.84, 5.03], "O74": [5.96, 4.7, 0.99], "O75": [5.39, 10.35, 9.91], "O76": [4.39, 4.5, 6.05], "O77": [10.21, 10.81, 1.0], "O78": [7.63, 1.3, 9.68], "O79": [8.87, 3.71, 3.67], "O80": [2.84, 9.01, 8.9], "O81": [6.82, 2.05, 3.62], "O82": [2.78, 9.19, 2.49], "O83": [6.51, 5.19, 10.09], "O84": [8.66, 3.46, 10.85], "O85": [9.91, 4.9, 1.0], "O86": [6.94, 3.88, 5.46], "O87": [0.75, 8.63, 4.77], "O88": [1.23, 1.33, 10.74], "O89": [4.13, 6.35, 1.94], "Si90": [8.7, 1.27, 6.96], "Si91": [7.29, 1.24, 2.34], "Si92": [7.84, 2.89, 4.58], "Si93": [0.51, 8.15, 11.15], "Si94": [2.66, 1.13, 6.41], "Si95": [5.55, 4.38, 11.16], "Si96": [5.65, 4.84, 5.11], "Si97": [10.5, 10.73, 8.84], "Si98": [9.23, 7.66, 5.71], "Si99": [9.9, 10.86, 2.62], "Si100": [9.46, 4.92, 11.15], "Si101": [11.31, 9.56, 4.89], "Si102": [1.93, 7.63, 8.61], "Si103": [4.38, 3.44, 7.26], "Si104": [5.5, 5.56, 2.29], "Si105": [2.92, 10.8, 1.99], "Si106": [3.04, 4.97, 9.63], "Si107": [1.69, 7.47, 5.45], "H108": [8.39, 8.41, 1.4]}}, "gap_in_hse06_ev": 5.92, "gap_in_r2scan_ev": 4.71, "levels": [{"charges": "+1/0", "above_valence_edge_in_hse06_ev": 4.6, "below_conduction_edge_in_hse06_ev": 1.32, "above_valence_edge_in_r2scan_ev": 3.71, "notes_on_hse06": ["Here the spin changes on the atoms beside the H, and hardly on the H itself."]}, {"charges": "0/−1", "above_valence_edge_in_hse06_ev": 4.52, "below_conduction_edge_in_hse06_ev": 1.4, "above_valence_edge_in_r2scan_ev": 3.72, "notes_on_hse06": ["Here the spin changes on the atoms beside the H, and hardly on the H itself."]}, {"charges": "+1/−1", "above_valence_edge_in_hse06_ev": 4.56, "below_conduction_edge_in_hse06_ev": 1.36, "above_valence_edge_in_r2scan_ev": 3.72}], "vertical_levels": [{"from_charge": "0", "to_charge": "+1", "above_valence_edge_in_hse06_ev": 2.91, "below_conduction_edge_in_hse06_ev": 3.01}, {"from_charge": "0", "to_charge": "−1", "above_valence_edge_in_hse06_ev": 5.7, "below_conduction_edge_in_hse06_ev": 0.22}, {"from_charge": "−1", "to_charge": "0", "above_valence_edge_in_hse06_ev": 3.26, "below_conduction_edge_in_hse06_ev": 2.66}], "u_by_charge_in_hse06_ev": {"0": -0.07}, "states_in_hse06": [{"charge": "+1", "unpaired_electrons": 0, "lowest_of_the_charges_tried_at_fermi_levels": "below 4.56 eV", "formation_energy_in_hse06_ev": 1.17, "formation_energy_in_r2scan_ev": 2.19, "correction_included_in_hse06_ev": 0.13, "bonds_of_the_added_H": "Hf at 2.00, Hf at 2.09 Å", "unpaired_electrons_tried_in_either_method": [0], "starts": {"HSE06": 1, "r²SCAN": 7}, "largest_force_ev_per_angstrom": 0.012, "relaxed_positions_of_atoms_that_moved_over_0.15_angstrom": {"O36": [6.76, 6.71, 2.6]}}, {"charge": "0", "unpaired_electrons": 1, "carriers": "on or beside the defect", "formation_energy_in_hse06_ev": 5.77, "formation_energy_in_r2scan_ev": 5.9, "bonds_of_the_added_H": "Hf at 2.00, Hf at 2.11 Å", "atoms_with_most_spin": [{"atom": "Hf3", "spin": 0.27, "from_the_added_atom_angstrom": 3.6, "bonds": "O at 1.97, O at 2.05, O at 2.11, O at 2.12, O at 2.29, O at 2.38 Å"}, {"atom": "Hf11", "spin": 0.23, "from_the_added_atom_angstrom": 2.1, "bonds": "O at 1.91, O at 2.04, H at 2.11, O at 2.15, O at 2.18, O at 2.56 Å"}, {"atom": "H108", "spin": 0.15}], "unpaired_electrons_tried_in_either_method": [1], "starts": {"HSE06": 1, "r²SCAN": 10}, "largest_force_ev_per_angstrom": 0.028, "relaxed_positions_of_atoms_that_moved_over_0.15_angstrom": {"Hf3": [5.66, 10.12, 0.31], "Hf6": [3.89, 9.63, 4.21], "Hf11": [7.01, 8.57, 2.9], "O36": [6.68, 6.73, 2.52], "O42": [5.2, 9.03, 2.08], "O57": [3.26, 10.64, 5.74], "O60": [3.59, 10.47, 0.51], "O82": [2.59, 9.23, 2.51], "H108": [8.6, 8.4, 1.53]}}, {"charge": "−1", "unpaired_electrons": 0, "carriers": "on or beside the defect", "lowest_of_the_charges_tried_at_fermi_levels": "above 4.56 eV", "formation_energy_in_hse06_ev": 10.29, "formation_energy_in_r2scan_ev": 9.62, "correction_included_in_hse06_ev": 0.2, "bonds_of_the_added_H": "Hf at 1.99, Hf at 2.07 Å", "other_minima": [{"uncorrected_energy_over_this_in_hse06_ev": 0.65, "unpaired_electrons": 2, "carriers": "some trapped elsewhere in the film"}], "unpaired_electrons_tried_in_either_method": [0, 2], "starts": {"HSE06": 2, "r²SCAN": 15}, "largest_force_ev_per_angstrom": 0.024, "relaxed_positions_of_atoms_that_moved_over_0.15_angstrom": {"Hf3": [5.78, 9.99, 0.33], "Hf6": [3.95, 9.6, 4.16], "Hf16": [8.71, 8.47, 11.54], "O25": [9.28, 9.68, 9.0], "O36": [6.66, 6.63, 2.52], "O38": [2.19, 0.79, 7.83], "O42": [5.19, 8.97, 2.1], "O45": [6.16, 0.65, 1.39], "O57": [3.31, 10.64, 5.69], "O60": [3.59, 10.32, 0.49], "O64": [7.97, 10.41, 11.27], "O82": [2.57, 9.19, 2.52], "H108": [8.82, 8.2, 1.81]}}]}